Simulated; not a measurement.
{"material": "Pd(111) on Nb₂O₅(111) (B-type pentoxide structure)", "family": "metal films on oxides and halides", "design": {"metal": "Pd(111)", "substrate": "Nb2O5(111)"}, "interface": "Pd(111) on Nb₂O₅(111) (B-type pentoxide structure)", "metal_structure": "fcc", "model": "A clean film on a clean face, at 0 K. It is strained to a common cell with at least six of its atoms to a layer, and never to a smaller one or a multiple of that, even where the two lattices match, so it usually meets the face at many different sites. The work of adhesion is the work to part them, or twice the metal's surface energy if that is less. The contact angle follows from it by the Young–Dupré equation.", "method": "r²SCAN+rVV10 with PAW at 450 eV, in the DFT code. The learned potential PET-MAD searched for the face's reconstruction and the film's placing, and DFT relaxed the lowest that it found, with the ceramic's lower half held and the film's outer layers rigid. There is no dipole correction. Each material's crystal and surface energy, and an insulator's band edges, were calculated once beforehand, and aren't among this design's timed runs.", "check_against_measurements": {"summary": "The work of adhesion was compared with published wetting, mostly read at second hand (Harding 1970, Ogino 1973, Li 1992, Gladkikh 2015, and others). Nearly all is of liquid drops, whose works were divided by 0.78, the median ratio of the liquids' measured tensions to the calculated surface energies. On 46 pairs, changes were 0.73 J/m² off, against 0.84 for predicting none, but changes of substrate alone were no better than predicting none, and Fe, Co and Ni on silica came out about 1 J/m² too low. So the least change is supported only for a change of metal. A single contact angle, fitted to all pairs, does better, at 0.60. Pairs that reacted in the laboratory were left out, though some are allowed here, such as Ti on MgO. The angle was not scored, and the height and the barrier are unchecked. Three pairs that were found later, on Y₂O₃ and BaTiO₃, were missed by 0.4 to 0.6 J/m², and leave those figures nearly as they are. Only 16 of the listed crystals were compared, so the rest are unchecked, as are films of Sb, Bi and compounds.", "properties": {"work of adhesion": {"bar": "missed, with an error in a change of 0.73 J/m² where at most 0.45 was allowed, and 73% of signs right where 80% were needed", "least_change_taken_as_resolved": "0.8 J/m²"}}, "failed": {"a work of adhesion's change between two substrates": "an error in a change of 0.68 J/m², against a bar of 0.45 and 0.60 for predicting no change"}}, "warnings": ["There is no Hubbard U, and no spin unless the metal is a magnet, so electrons that pass to the oxide's cations are poorly described."], "work_of_adhesion_J_per_m2": 1.05, "work_to_part_J_per_m2": 1.05, "work_to_part_before_sides_relax_J_per_m2": 1.46, "work_to_part_by_PET_MAD_J_per_m2": 0.72, "contact_angle_degrees": 116, "metal_surface_energy_J_per_m2": 1.89, "ceramic_surface_energy_mean_of_both_faces_J_per_m2": 0.99, "first_layer_above_highest_ceramic_atom_angstrom": 1.88, "first_layer_to_nearest_ceramic_atom": {"Pd–O": {"least_angstrom": 2.05, "mean_angstrom": 2.62}, "Pd–Nb": {"least_angstrom": 2.64, "mean_angstrom": 3.35}}, "in_the_top_angstrom_of_a_cell_of_the_bare_face": "5 O and 2 Nb", "area_angstrom2": 100.8, "film_principal_strains": [0.0455, -0.0202], "angle_as_laid_between_film_shortest_in_plane_bond_and_face_shortest_repeat_degrees": 0.0, "k_mesh": [3, 3, 1], "electron_barrier_with_HSE06_edges_eV": 1.1, "ceramic_HSE06_gap_on_its_mesh_eV": 4.18, "barrier_range_over_the_middle_atoms_eV": 0.3, "barrier_definition": "The bulk's HSE06 conduction edge, lined up on the electrostatic potential at the slab's middle atoms, less the slab's r²SCAN+rVV10 Fermi level. The range is the span of those atoms' line-ups. That span is between single sites of a thin, relaxed slab, and isn't the mean's error. In 173 test designs the innermost atoms alone moved the mean by at most about 0.25 eV.", "bulk_HSE06_and_r2SCAN_edges_seconds_on_16_CPUs": 34, "crystals": ["Nb₂O₅ is indexed in C2/c, with a = 12.775 Å, b = 4.868 Å, c = 5.549 Å, β = 105.1°, as DFT relaxed it. It started from the Crystallography Open Database's entry 1528678, which PET-MAD relaxed first."], "structure_relaxed_by_PET_MAD": {"cell_angstrom": [[6.449, 7.371, 0.0], [-7.221, 7.371, 0.0], [0.0, 0.0, 29.018]], "elements": ["O", "O", "O", "O", "O", "O", "O", "O", "Nb", "Nb", "Nb", "Nb", "O", "O", "O", "O", "Nb", "Nb", "Nb", "Nb", "O", "O", "O", "O", "O", "O", "O", "O", "O", "O", "O", "O", "O", "O", "O", "O", "Nb", "Nb", "Nb", "Nb", "O", "O", "O", "O", "Nb", "Nb", "Nb", "Nb", "O", "O", "O", "O", "O", "O", "O", "O", "O", "O", "O", "O", "O", "O", "O", "O", "Nb", "Nb", "Nb", "Nb", "O", "O", "O", "O", "Nb", "Nb", "Nb", "Nb", "O", "O", "O", "O", "O", "O", "O", "O", "Pd", "Pd", "Pd", "Pd", "Pd", "Pd", "Pd", "Pd", "Pd", "Pd", "Pd", "Pd", "Pd", "Pd", "Pd", "Pd", "Pd", "Pd", "Pd", "Pd", "Pd", "Pd", "Pd", "Pd", "Pd", "Pd", "Pd", "Pd", "Pd", "Pd", "Pd", "Pd", "Pd", "Pd", "Pd", "Pd", "Pd", "Pd", "Pd", "Pd", "Pd", "Pd", "Pd", "Pd", "Pd", "Pd", "Pd", "Pd", "Pd", "Pd", "Pd", "Pd", "Pd", "Pd", "Pd", "Pd", "Pd", "Pd", "Pd", "Pd"], "positions_angstrom": [[-4.644, 8.405, 5.5], [2.191, 8.405, 5.5], [-0.003, 7.089, 5.932], [-6.838, 7.089, 5.932], [0.567, 2.934, 6.226], [0.181, 10.305, 6.226], [-2.774, 10.184, 6.386], [-2.388, 2.813, 6.386], [-4.763, 10.003, 6.434], [2.073, 10.003, 6.434], [2.106, 6.618, 6.453], [-4.729, 6.618, 6.453], [2.406, 4.895, 5.97], [-4.43, 4.895, 5.97], [-1.462, 12.39, 7.196], [-1.076, 5.018, 7.196], [-1.288, 10.582, 7.415], [-0.902, 3.211, 7.415], [5.808, 6.946, 7.417], [-1.027, 6.946, 7.417], [3.912, 7.046, 7.075], [-2.923, 7.046, 7.075], [1.11, 6.429, 7.998], [-5.725, 6.429, 7.998], [-4.891, 9.398, 8.12], [1.944, 9.398, 8.12], [-0.643, 8.69, 8.31], [-0.257, 1.318, 8.31], [0.539, 3.811, 9.027], [0.153, 11.182, 9.027], [-2.437, 10.53, 9.089], [-2.051, 3.158, 9.089], [-1.478, 13.545, 9.51], [-1.092, 6.174, 9.51], [2.858, 5.498, 9.834], [-3.977, 5.498, 9.834], [0.945, 5.501, 9.843], [0.559, 12.872, 9.843], [1.108, 1.869, 9.9], [0.722, 9.241, 9.9], [-5.772, 7.511, 10.266], [1.063, 7.511, 10.266], [-2.896, 8.11, 10.394], [3.94, 8.11, 10.394], [4.297, 6.375, 10.748], [-2.539, 6.377, 10.744], [-2.758, 10.121, 10.789], [-2.372, 2.752, 10.794], [-4.677, 10.105, 10.812], [2.156, 10.085, 10.836], [-0.758, 9.483, 11.129], [-0.378, 2.122, 11.12], [0.56, 5.064, 11.585], [0.188, 12.442, 11.595], [-2.372, 11.792, 11.683], [-1.998, 4.426, 11.681], [5.603, 6.916, 12.345], [-1.242, 6.924, 12.33], [3.013, 6.209, 12.44], [-3.838, 6.27, 12.421], [-2.842, 9.221, 12.866], [4.024, 9.208, 12.92], [-5.716, 8.709, 13.119], [1.099, 8.58, 13.249], [-0.858, 8.614, 13.225], [-0.451, 1.257, 13.211], [-0.965, 12.364, 13.246], [-0.583, 5.009, 13.243], [-0.733, 10.592, 13.642], [-0.345, 3.253, 13.657], [-4.588, 11.097, 14.211], [2.231, 11.087, 13.982], [-4.255, 9.266, 14.074], [2.563, 9.263, 14.112], [2.834, 5.711, 14.135], [-4.015, 5.681, 14.09], [0.83, 5.762, 14.259], [0.436, 13.043, 14.334], [-2.46, 12.702, 14.472], [-2.121, 5.349, 14.435], [-1.197, 8.138, 14.898], [5.943, 8.126, 14.904], [-4.016, 7.502, 14.899], [3.034, 7.496, 14.928], [6.249, 12.465, 16.831], [4.953, 10.038, 16.808], [10.118, 14.948, 16.918], [8.916, 12.444, 16.923], [4.75, 14.959, 16.856], [3.525, 12.464, 16.756], [2.248, 10.015, 16.707], [7.426, 14.967, 16.892], [3.169, 17.374, 16.742], [1.945, 14.957, 16.893], [0.729, 12.464, 16.708], [5.952, 17.413, 16.771], [7.689, 10.013, 16.814], [-0.821, 14.924, 16.828], [4.398, 19.808, 16.696], [7.59, 13.373, 19.097], [6.346, 10.911, 19.067], [5.09, 8.457, 19.067], [10.338, 13.351, 19.075], [6.09, 15.865, 19.085], [4.856, 13.391, 19.044], [3.609, 10.929, 19.029], [8.808, 15.868, 19.088], [4.594, 18.31, 19.008], [3.369, 15.831, 19.068], [2.128, 13.339, 19.031], [7.324, 18.311, 18.997], [1.869, 18.235, 19.08], [0.618, 15.793, 19.053], [-0.615, 13.369, 18.992], [8.977, 14.244, 21.271], [7.739, 11.787, 21.271], [6.501, 9.33, 21.271], [5.262, 6.872, 21.271], [7.482, 16.701, 21.271], [6.243, 14.244, 21.271], [5.005, 11.787, 21.271], [3.766, 9.33, 21.271], [5.986, 19.158, 21.271], [4.748, 16.701, 21.271], [3.509, 14.244, 21.271], [2.271, 11.787, 21.271], [3.252, 19.158, 21.271], [2.013, 16.701, 21.271], [0.775, 14.244, 21.271], [6.329, 12.606, 23.518], [5.091, 10.148, 23.518], [10.302, 15.063, 23.518], [9.063, 12.606, 23.518], [4.833, 15.063, 23.518], [3.595, 12.606, 23.518], [2.356, 10.148, 23.518], [7.568, 15.063, 23.518], [3.338, 17.52, 23.518], [2.099, 15.063, 23.518], [0.861, 12.606, 23.518], [6.072, 17.52, 23.518], [7.825, 10.148, 23.518], [-0.635, 15.063, 23.518], [4.576, 19.977, 23.518]]}, "structure_relaxed_by_DFT": {"cell_angstrom": [[6.449, 7.371, 0.0], [-7.221, 7.371, 0.0], [0.0, 0.0, 29.018]], "elements": ["O", "O", "O", "O", "O", "O", "O", "O", "Nb", "Nb", "Nb", "Nb", "O", "O", "O", "O", "Nb", "Nb", "Nb", "Nb", "O", "O", "O", "O", "O", "O", "O", "O", "O", "O", "O", "O", "O", "O", "O", "O", "Nb", "Nb", "Nb", "Nb", "O", "O", "O", "O", "Nb", "Nb", "Nb", "Nb", "O", "O", "O", "O", "O", "O", "O", "O", "O", "O", "O", "O", "O", "O", "O", "O", "Nb", "Nb", "Nb", "Nb", "O", "O", "O", "O", "Nb", "Nb", "Nb", "Nb", "O", "O", "O", "O", "O", "O", "O", "O", "Pd", "Pd", "Pd", "Pd", "Pd", "Pd", "Pd", "Pd", "Pd", "Pd", "Pd", "Pd", "Pd", "Pd", "Pd", "Pd", "Pd", "Pd", "Pd", "Pd", "Pd", "Pd", "Pd", "Pd", "Pd", "Pd", "Pd", "Pd", "Pd", "Pd", "Pd", "Pd", "Pd", "Pd", "Pd", "Pd", "Pd", "Pd", "Pd", "Pd", "Pd", "Pd", "Pd", "Pd", "Pd", "Pd", "Pd", "Pd", "Pd", "Pd", "Pd", "Pd", "Pd", "Pd", "Pd", "Pd", "Pd", "Pd", "Pd", "Pd"], "positions_angstrom": [[-4.644, 8.405, 5.5], [2.191, 8.405, 5.5], [-0.003, 7.089, 5.932], [-6.838, 7.089, 5.932], [0.567, 2.934, 6.226], [0.181, 10.305, 6.226], [-2.774, 10.184, 6.386], [-2.388, 2.813, 6.386], [-4.763, 10.003, 6.434], [2.073, 10.003, 6.434], [2.106, 6.618, 6.453], [-4.729, 6.618, 6.453], [2.406, 4.895, 5.97], [-4.43, 4.895, 5.97], [-1.462, 12.39, 7.196], [-1.076, 5.018, 7.196], [-1.288, 10.582, 7.415], [-0.902, 3.211, 7.415], [5.808, 6.946, 7.417], [-1.027, 6.946, 7.417], [3.912, 7.046, 7.075], [-2.923, 7.046, 7.075], [1.11, 6.429, 7.998], [-5.725, 6.429, 7.998], [-4.891, 9.398, 8.12], [1.944, 9.398, 8.12], [-0.643, 8.69, 8.31], [-0.257, 1.318, 8.31], [0.539, 3.811, 9.027], [0.153, 11.182, 9.027], [-2.437, 10.53, 9.089], [-2.051, 3.158, 9.089], [-1.478, 13.545, 9.51], [-1.092, 6.174, 9.51], [2.858, 5.498, 9.834], [-3.977, 5.498, 9.834], [0.945, 5.501, 9.843], [0.559, 12.872, 9.843], [1.108, 1.869, 9.9], [0.722, 9.241, 9.9], [-5.772, 7.511, 10.266], [1.063, 7.511, 10.266], [-2.896, 8.11, 10.394], [3.94, 8.11, 10.394], [4.294, 6.38, 10.765], [-2.542, 6.381, 10.756], [-2.767, 10.124, 10.801], [-2.377, 2.752, 10.808], [-4.686, 10.113, 10.811], [2.151, 10.094, 10.828], [-0.756, 9.493, 11.106], [-0.372, 2.13, 11.103], [0.565, 5.063, 11.577], [0.186, 12.448, 11.584], [-2.37, 11.793, 11.661], [-1.992, 4.428, 11.657], [5.609, 6.918, 12.316], [-1.232, 6.919, 12.293], [3.021, 6.248, 12.399], [-3.831, 6.309, 12.379], [-2.825, 9.248, 12.838], [4.041, 9.242, 12.888], [-5.72, 8.715, 13.133], [1.093, 8.601, 13.219], [-0.845, 8.616, 13.195], [-0.446, 1.261, 13.195], [-0.972, 12.368, 13.254], [-0.587, 5.014, 13.246], [-0.726, 10.598, 13.629], [-0.336, 3.26, 13.649], [-4.611, 11.132, 14.098], [2.203, 11.13, 13.871], [-4.244, 9.308, 14.074], [2.551, 9.314, 14.093], [2.806, 5.731, 14.105], [-4.029, 5.705, 14.053], [0.813, 5.815, 14.222], [0.425, 13.097, 14.29], [-2.47, 12.718, 14.42], [-2.128, 5.358, 14.377], [-1.188, 8.111, 14.848], [5.897, 8.118, 14.874], [-3.989, 7.511, 14.851], [3.035, 7.521, 14.86], [6.225, 12.446, 16.783], [4.931, 10.036, 16.769], [10.114, 14.942, 16.85], [8.909, 12.44, 16.837], [4.722, 14.946, 16.796], [3.5, 12.444, 16.705], [2.221, 9.992, 16.62], [7.409, 14.932, 16.824], [3.145, 17.367, 16.658], [1.916, 14.962, 16.828], [0.719, 12.444, 16.669], [5.924, 17.404, 16.744], [7.662, 10.013, 16.766], [-0.825, 14.911, 16.779], [4.392, 19.785, 16.66], [7.587, 13.368, 19.03], [6.342, 10.91, 19.008], [5.092, 8.45, 19.004], [10.338, 13.346, 19.01], [6.091, 15.851, 19.017], [4.848, 13.381, 18.985], [3.597, 10.916, 18.969], [8.808, 15.855, 19.022], [4.577, 18.292, 18.946], [3.369, 15.819, 19.004], [2.123, 13.336, 18.969], [7.323, 18.296, 18.941], [1.858, 18.234, 19.009], [0.622, 15.785, 18.996], [-0.617, 13.353, 18.938], [8.987, 14.25, 21.195], [7.748, 11.793, 21.195], [6.51, 9.336, 21.195], [5.272, 6.879, 21.195], [7.491, 16.707, 21.195], [6.253, 14.25, 21.195], [5.014, 11.793, 21.195], [3.776, 9.336, 21.195], [5.996, 19.164, 21.195], [4.757, 16.707, 21.195], [3.519, 14.25, 21.195], [2.28, 11.793, 21.195], [3.261, 19.164, 21.195], [2.023, 16.707, 21.195], [0.784, 14.25, 21.195], [6.339, 12.612, 23.441], [5.1, 10.155, 23.441], [10.311, 15.069, 23.441], [9.073, 12.612, 23.441], [4.843, 15.069, 23.441], [3.604, 12.612, 23.441], [2.366, 10.155, 23.441], [7.577, 15.069, 23.441], [3.347, 17.526, 23.441], [2.109, 15.069, 23.441], [0.87, 12.612, 23.441], [6.081, 17.526, 23.441], [7.834, 10.155, 23.441], [-0.626, 15.069, 23.441], [4.586, 19.983, 23.441]]}, "run_times": ["search of a film's placings with PET-MAD (144 atoms): 217 s on 16 vCPUs (AMD EPYC).", "r²SCAN+rVV10 relaxation of a slab, 5 runs (60 to 144 atoms): 36 to 429 s each on 16 vCPUs (AMD EPYC).", "r²SCAN+rVV10 levels of a slab (144 atoms): 232 s on 16 vCPUs (Intel Xeon)."]}